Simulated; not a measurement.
{"formula": "CrH2C4PO4", "space_group": "Cmce", "property": "refractive index and optical absorption", "method": {"name": "r²SCAN+rVV10 by independent particles, moved to HSE06's gap, without excitons, local fields, phonons or spin–orbit coupling", "program": "dft", "known_error": "In our tests on three crystals of molecules or rare-gas atoms the refractive index was 6 to 9% too high, partly because their relaxed cells are denser than the measured ones."}, "notes": ["The onsets rest on HSE06's gap, which is too narrow in such crystals, and leave out excitons, which lower a real edge and so take back much of that error, or reverse it. In our two tests, that gap lay 0.3 and 0.4 eV above the measured edge of absorption.", "The remaining notes are on the crystal's structure and ground state.", "In a crystal of molecules, the gap in r²SCAN+rVV10 was typically 35 to 45% narrower than by G₀W₀ in our tests."], "caution": "Some of these results are doubtful; see the notes after them.", "values": {"refractive_index_at_long_wavelengths": 2.02, "electronic_permittivity": 4.08, "refractive_index_at_589_nm": 2.12, "refractive_index_at_589_nm_by_polarisation": {"along a": 2.21, "along b": 2.01, "along c": 2.15}, "birefringence_at_long_wavelengths": 0.14, "birefringence_at_589_nm": 0.206, "abbe_number": 12, "onset_of_direct_absorption_at_1_per_μm_eV": 3.21, "onset_above_band_gap_eV": 0.07, "onset_of_direct_absorption_at_10_per_μm_eV": 3.69, "direct_absorption_at_589_nm_per_μm": 0, "efficiency_of_an_ideal_solar_cell_0.5_μm_thick_by_direct_absorption_percent": 2.0}, "structure": {"cell": {"a": 12.115, "b": 11.292, "c": 9.523}, "sites": [["Cr", "8d", 0.1208, 0, 0], ["H", "8f", 0, 0.1713, 0.2271], ["H", "8f", 0, 0.2567, 0.0239], ["C", "16g", 0.1222, 0.0734, 0.8232], ["C", "16g", 0.2323, 0.1, 0.0628], ["P", "8f", 0, 0.1427, 0.0832], ["O", "16g", 0.1267, 0.1162, 0.7139], ["O", "16g", 0.1967, 0.1585, 0.3972]], "relaxed_in": "r²SCAN+rVV10", "starting_structure": "a measured one from the Crystallography Open Database"}, "ground_state": {"method": "r²SCAN+rVV10", "program": "dft", "energy_above_hull_meV_per_atom": 687, "magnetic_order": "none"}, "notes_on_the_results": {"notes": ["Every transition is moved up by 0.91 eV, which makes the least direct gap 3.14 eV, as in HSE06. That is also its band gap.", "The transition across r²SCAN+rVV10's least direct gap, at Γ, is weak: its Kane energy 2|p|²/m is 0.01 eV, as a mean over polarisations (0.00 along a, 0.00 along b and 0.04 along c). The first transition at that point whose mean Kane energy is 1 eV or more lies 0.63 eV higher.", "Some polarisation reaches 1 per μm at 3.17 eV, but from 3.42 to 3.58 eV none does, and only at 3.63 eV do they all. By axis, it is first reached at 3.58 eV along a, 3.23 eV along b and 3.17 eV along c. In between, the strongest absorption falls back to 0.00 per μm, at 3.52 eV.", "Up to 10 eV, the mean ε₂, smoothed by 0.1 eV, has 6 peaks, of which the lowest in energy and the most prominent are 6.1 at 3.8 eV, 8.7 at 5.0 eV, 5.2 at 6.9 eV and 4.4 at 9.3 eV.", "Sunlight (AM1.5G) offers 1.2 mA/cm² above the band gap of 3.14 eV, of which a film 500 nm thick on a mirror, with no reflection at its front, absorbs 0.8. With only the radiative loss of a perfect absorber with that gap, a film's efficiency would be 2.0%.", "A weaker band lies below the main absorption, and the onset at 1 per μm may be either's.", "The remaining notes are on the crystal's structure and ground state.", "Its volume ends 6% smaller than in the measured structure from which it began. The calculation leaves out thermal and zero-point expansion."]}, "run_times": {"this_property": ["HSE06 single point with band energies (48 atoms, 3×3×3 k-mesh, bands at 5 k-points): 51 s on 32 vCPUs (Intel Xeon).", "r²SCAN+rVV10 single point with independent-particle optics (48 atoms, 32 k-points, 282 bands, k·p interpolation between the k-points): 67 s on 16 vCPUs (Intel Xeon).", "r²SCAN+rVV10 single point with independent-particle optics (48 atoms, 32 k-points, 1 k-point for the optics, 87 empty bands): 24 s on 16 vCPUs (AMD EPYC).", "Together these used 51 vCPU-minutes."]}}